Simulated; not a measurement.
{"formula": "TaRhP", "space_group": "P-62m", "property": "plasma frequency and Fermi velocity", "method": {"name": "r²SCAN", "program": "The DFT code and BoltzTraP2 26.3.1", "known_error": "In our tests on 28 metals, its plasma frequencies missed the measured ones by 13% in the median and were mostly too high, most of all in the magnets Fe and FeSn, at 1.7 and 2.6 times the measured."}, "notes": ["BoltzTraP2 interpolated the bands from 351 irreducible k-points. The sums over the Fermi surface are at 300 K, without spin–orbit coupling. The plasma frequency is Drude's, unscreened. All electrons are taken to have one mean free path λ, which isn't calculated. Correlations that make electrons heavier are left out."], "caution": "The crystal's structure or ground state is in some doubt; see the notes after the results.", "values": {"plasma_frequency_eV": 2.23, "rms_fermi_velocity_1e5_m_per_s": 2.73, "resistivity_times_mean_free_path_1e-16_ohm_m2": 30.5, "lowest_plasma_frequency_eV": 1.98, "highest_plasma_frequency_eV": 2.65, "resistivity_times_mean_free_path_along_best_axis_1e-16_ohm_m2": 23.1, "resistivity_times_mean_free_path_along_worst_axis_1e-16_ohm_m2": 36.3}, "structure": {"cell": {"a": 6.239, "c": 3.791}, "sites": [["Ta", "3f", 0.4018, 0, 0], ["Rh", "3g", 0.7307, 0, 0.5], ["P", "1a", 0, 0, 0], ["P", "2d", "1/3", "2/3", 0.5]], "relaxed_in": "r²SCAN", "starting_structure": "a calculated one from the Open Quantum Materials Database"}, "ground_state": {"method": "r²SCAN", "program": "dft", "energy_above_hull_meV_per_atom": 46, "magnetic_order": "none"}, "notes_on_the_results": {"notes": ["The plasma frequency is 1.98 eV in the ab plane and 2.65 along c, with a root mean square of 2.23. On their own k-mesh, these sums have 0.36 states per eV and atom at the Fermi level.", "The resistivity times λ is 36.3 × 10⁻¹⁶ Ω m² in the ab plane and 23.1 along c, with a harmonic mean of 30.5.", "The remaining notes are on the crystal's structure and ground state.", "Another structure of this formula, one from the Materials Project in space group Pnma, lies 14 meV per atom below the crystal."]}, "run_times": {"this_property": ["r²SCAN single point with band energies, 2 runs (9 atoms, 539 k-points): 28 s (bands at 70 k-points) and 39 s (bands at 144 k-points) on 4 vCPUs (Intel Xeon).", "r²SCAN single point with band energies, 3 runs (9 atoms, 539 k-points): from 13 s (bands at 351 k-points) to 27 s (bands at 320 k-points) on 16 vCPUs (Intel Xeon), summing to 58 s.", "BoltzTraP2, band interpolation and Boltzmann transport, 3 runs (9 atoms, 5 bands): from 3 s (70 irreducible k-points) to 4 s (351 irreducible k-points) on 4 vCPUs (AMD EPYC), summing to 10 s.", "Together these used 21 vCPU-minutes."]}}